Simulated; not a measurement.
{"formula": "YInSeS", "space_group": "P-6m2", "property": "orbital make-up of the electronic states", "method": {"name": "r²SCAN+rVV10, with Löwdin's projections of the states", "program": "our DFT code", "known_error": "In our tests on 61 crystals, our DFT code and VASP agreed within 0.05 eV on a centre and 1 point on a share nine times in ten, but another choice of orbitals often changes a share by 10 to 60% of itself, and typically moves a centre by 0.1 eV, or by 0.3 for an early metal's d and 0.7 for a metal's p."}, "notes": ["Our DFT code projects the states on free atoms' orbitals, made orthogonal by Löwdin's method, and our own script averages over energy, so counts and shares are approximate.", "A shell's centre is the mean energy of the middle 80% of its filled states, over all its element's atoms, and its marks are the means around their 10% and 90% points. Its count includes its share of the bonds, so a formally empty shell has one too.", "Energies are from the valence-band top, and states are counted down to −17 eV. A shell may have gaps between its marks, so its centre is a mean and needn't be a level. Weight in a distant band can pull a mark far out, and the centre too.", "The shares of the highest filled and the lowest empty state are means over any states that are degenerate with them. Those within 0.3 eV can differ, since a flatter band nearby can outweigh that state.", "The rest of the states lies in shells that aren't named, such as most elements' outer s, or in no orbital, as between the atoms. Most metals' empty p shells aren't projected on, so their neighbours' counts and shares take in part of that weight.", "The d shell of Y is wide enough to take in part of the neighbours' states, so its weight in the filled states can be too high.", "These states are calculated without spin–orbit coupling, which would split In 5p and Se 4p."], "caution": "The crystal's structure or ground state is in some doubt; see the notes after the results.", "values": {"filled_shells": {"Y 4d": {"electrons_per_atom": 1.8, "centre_eV": null, "lower_mark_eV": null, "upper_mark_eV": -1.6}, "In 5s": {"electrons_per_atom": 1.8, "centre_eV": -3.55, "lower_mark_eV": -5.9, "upper_mark_eV": -1.2}, "In 5p": {"electrons_per_atom": 1.0, "centre_eV": null, "lower_mark_eV": null, "upper_mark_eV": -2.6}, "Se 4p": {"electrons_per_atom": 4.6, "centre_eV": -2.92, "lower_mark_eV": -4.7, "upper_mark_eV": -1.6}, "S 3p": {"electrons_per_atom": 4.7, "centre_eV": -3.39, "lower_mark_eV": -4.9, "upper_mark_eV": -1.9}}, "shares_within_0.3_eV_of_the_valence_band_top_percent": {"Se 4p": 36, "In 5s": 29, "S 3p": 28, "Y 4d": 3, "In 5p": 1, "the rest": 4}, "shares_within_0.3_eV_of_the_conduction_band_bottom_percent": {"In 5p": 60, "Y 4d": 13, "S 3p": 13, "Se 4p": 2, "In 5s": 1, "the rest": 11}, "shares_of_the_highest_filled_state_percent": {"Se 4p": 36, "S 3p": 31, "In 5s": 29, "the rest": 3}, "shares_of_the_lowest_empty_state_percent": {"In 5p": 71, "S 3p": 9, "Y 4d": 9, "Se 4p": 2, "the rest": 9}}, "structure": {"cell": {"a": 4.017, "c": 15.207}, "sites": [["Y", "2g", 0, 0, 0.2426], ["In", "1c", "1/3", "2/3", 0], ["In", "1f", "2/3", "1/3", 0.5], ["Se", "2h", "1/3", "2/3", 0.3517], ["S", "2i", "2/3", "1/3", 0.1453]], "relaxed_in": "r²SCAN+rVV10", "starting_structure": "a calculated one from the Open Quantum Materials Database"}, "ground_state": {"method": "r²SCAN+rVV10", "program": "our DFT code", "energy_above_hull_meV_per_atom": 73, "magnetic_order": "none"}, "notes_on_the_results": {"notes": ["Part of Y 4d lies far down, among the s bands, which pull its lower mark down to −12.2 eV, and can pull its centre too, which comes out at −4.17 eV, so neither is given as a value.", "Part of In 5p lies far down, among the s bands, which pull its lower mark down to −13.1 eV, and can pull its centre too, which comes out at −5.27 eV, so neither is given as a value.", "The remaining notes are on the crystal's structure and ground state.", "At its size, the gap in r²SCAN+rVV10 is typically 20 to 40% too narrow, by our tests, and can be under half the real one."]}, "run_times": {"this_property": ["Our DFT code, r²SCAN+rVV10 single point with density of states (8 atoms, 243 k-points, 1,024-point k-mesh for the density of states): 17 s on 16 vCPUs (AMD EPYC)."]}}